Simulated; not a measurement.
{"formula": "MgAgInSn", "space_group": "Cm", "property": "plasma frequency and Fermi velocity", "method": {"name": "r²SCAN", "program": "The DFT code and BoltzTraP2 26.3.1", "known_error": "In our tests on 28 metals, its plasma frequencies missed the measured ones by 13% in the median and were mostly too high, most of all in the magnets Fe and FeSn, at 1.7 and 2.6 times the measured."}, "notes": ["BoltzTraP2 interpolated the bands from 1573 irreducible k-points. The sums over the Fermi surface are at 300 K, without spin–orbit coupling. The plasma frequency is Drude's, unscreened. All electrons are taken to have one mean free path λ, which isn't calculated. Correlations that make electrons heavier are left out.", "The remaining notes are on the crystal's structure and ground state.", "r²SCAN puts grey tin, the reference for Sn, about 0.1 eV per atom too far below white tin, the metal (against the real difference in Mehl et al., arXiv:2010.07168). So a metal's formation energy can be about 0.1 eV too high for each Sn atom, as our fit to measured intermetallics also finds, with a wide scatter. That changes its energy above the hull only where elemental Sn is a competing phase."], "caution": "The crystal's structure or ground state is in some doubt; see the notes after the results.", "values": {"plasma_frequency_eV": 4.63, "rms_fermi_velocity_1e5_m_per_s": 7.9, "resistivity_times_mean_free_path_1e-16_ohm_m2": 19.9, "lowest_plasma_frequency_eV": 3.17, "highest_plasma_frequency_eV": 5.52, "resistivity_times_mean_free_path_along_best_axis_1e-16_ohm_m2": 14.9, "resistivity_times_mean_free_path_along_worst_axis_1e-16_ohm_m2": 33.6}, "structure": {"cell": {"a": 8.998, "b": 4.422, "c": 5.999, "beta": 126.28}, "sites": [["Mg", "2a", 0, 0, 0], ["Ag", "2a", 0.3892, 0, 0.2126], ["In", "2a", 0.1692, 0, 0.6438], ["Sn", "2a", 0.7622, 0, 0.3808]], "relaxed_in": "r²SCAN", "starting_structure": "a calculated one from the Alexandria database"}, "ground_state": {"method": "r²SCAN", "program": "dft", "energy_above_hull_meV_per_atom": 92, "magnetic_order": "none"}, "notes_on_the_results": {"notes": ["The plasma frequency is 5.52 eV at 3° from [10−1], 4.88 along b and 3.17 at 24° from the normal to the ab plane, with a root mean square of 4.63. On their own k-mesh, these sums have 0.32 states per eV and atom at the Fermi level.", "The resistivity times λ is 14.9 × 10⁻¹⁶ Ω m² at 2° from [10−1], 18.5 along b and 33.6 at 23° from the normal to the ab plane, with a harmonic mean of 19.9.", "The remaining notes are on the crystal's structure and ground state.", "The crystal's relaxation moved far from the starting structure."]}, "run_times": {"this_property": ["r²SCAN single point with band energies, 3 runs (4 atoms, 480 k-points): from 34 s (bands at 239 k-points) to 50 s (bands at 320 k-points) on 4 vCPUs (Intel Xeon), summing to 2.0 min.", "r²SCAN single point with band energies, 2 runs (4 atoms, 480 k-points): 7 s (bands at 614 k-points) and 33 s (bands at 1,573 k-points) on 16 vCPUs.", "BoltzTraP2, band interpolation and Boltzmann transport, 3 runs (4 atoms, 4 bands): from 7 s (239 irreducible k-points) to 13 s (1,573 irreducible k-points) on 4 vCPUs (AMD EPYC), summing to 28 s.", "Together these used 21 vCPU-minutes."]}}